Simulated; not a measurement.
{"formula": "HfPdAl", "space_group": "P-62c", "property": "relaxed structure and formation energy", "method": {"name": "r²SCAN", "program": "dft", "known_error": "On alloys and other crystals with few anions or none in our tests, it missed measured formation enthalpies by 0.05 eV per atom and volumes by 1.5% on average. Its competing phases and elements may have used any of our builds. Put on one zero, their energies agreed within 0.13 meV per atom in nine of ten, but about one magnetic run in fifty ended in another state."}, "notes": ["A learned potential took the relaxation's first steps, and DFT finished it. No distortion of lower symmetry was looked for, except any that an order of spins or orbitals brings, so the crystal may be unstable against one.", "The values with spin–orbit coupling rest on a further run, with no atom moved. All the others leave it out.", "The hull is built from a list of measured and predicted phases of these elements, in the same method. Most of those were relaxed by a learned potential and then loosely by DFT, which in a few left the potential's cell as it was.", "In our tests the cohesive energies of 22 transition metals missed by 0.4 eV per atom on average, and a compound carries its elements' errors in proportion.", "The states at the Fermi level are averaged over about 0.1 eV.", "A label such as Pd1 counts that element's sites, in the structure's order.", "The formation energy is relative to hcp Hf, fcc Pd (ferromagnetic in r²SCAN, unlike the real metal; the moments lower that metal by about 10 meV per Pd atom) and fcc Al."], "caution": "Some of these results are doubtful; see the notes after them.", "structure": {"cell": {"a": 7.153, "c": 7.02}, "sites": [["Hf", "6h", 0.0193, 0.414, 0.25], ["Pd", "2b", 0, 0, 0.25], ["Pd", "4f", "1/3", "2/3", 0.5286], ["Al", "6g", 0.7415, 0, 0]], "relaxed_in": "r²SCAN", "before_relaxation": {"source": "a guess, made by putting other elements into another crystal's structure, and relaxing or resizing it with learned potentials", "space_group": "P-62c", "cell": {"a": 7.114, "c": 7.076}, "sites": [["Hf", "6h", 0.0225, 0.4148, 0.25], ["Pd", "2b", 0, 0, 0.25], ["Pd", "4f", "1/3", "2/3", 0.534], ["Al", "6g", 0.7407, 0, 0]]}}, "values": {"formation_energy_eV_per_atom": -0.77, "energy_above_hull_meV_per_atom": 0, "cohesive_energy_eV_per_atom": 5.45, "band_gap_eV": 0.0, "states_at_fermi_level_per_eV_per_atom": 0.41, "unenhanced_sommerfeld_coefficient_mJ_per_K2_per_mol_of_atoms": 0.97, "density_g_per_cm3": 9.99, "volume_Å3_per_atom": 17.28, "magnetic_order": "none", "formation_energy_with_spin_orbit_eV_per_atom": -0.77, "band_gap_with_spin_orbit_eV": 0.0, "states_at_fermi_level_with_spin_orbit_per_eV_per_atom": 0.41, "dimensions_of_bonding": 3, "is_polar": false, "nearest_neighbours_Å": {"Pd–Al": 2.55, "Hf–Pd": 2.77}, "neighbours": {"Hf": "5 Pd (2 at 2.77, 2 at 2.84 and 1 at 2.90 Å), 6 Al (2 at 2.98, 2 at 3.02 and 2 at 3.15 Å) and 4 Hf (2 at 3.52 and 2 at 3.57 Å)", "Pd1": "6 Al at 2.55 Å and 3 Hf at 2.90 Å", "Pd2": "3 Al at 2.70 Å, 6 Hf (3 at 2.77 and 3 at 2.84 Å) and 1 Pd at 3.11 Å", "Al": "4 Pd (2 at 2.55 and 2 at 2.70 Å) and 6 Hf (2 at 2.98, 2 at 3.02 and 2 at 3.15 Å)"}, "shortest_distances_of_other_pairs_Å": {"Al–Al": 3.2}, "lowest_mixture_of_other_formulas": [{"formula": "Hf3Pd3Al2", "space_group": "P6_3/mcm", "share_of_atoms": 0.667, "formation_energy_eV_per_atom": -0.743, "structure_is_from": "Alexandria"}, {"formula": "Hf2PdAl3", "space_group": "P6_3/mmc", "share_of_atoms": 0.25, "formation_energy_eV_per_atom": -0.683, "structure_is_from": "the Materials Project"}, {"formula": "PdAl", "space_group": "P2_13", "share_of_atoms": 0.083, "formation_energy_eV_per_atom": -0.926, "structure_is_from": "the Materials Project"}], "energy_above_that_mixture_meV_per_atom": -27}, "notes_on_the_results": {"notes": ["Another structure of this formula, one built by analogy with a form of HfPtAl, in space group P-62m, lies 5 meV per atom above the crystal, which counts as a tie, and has nearly the same volume.", "The relaxed crystal is itself among the listed phases, one built by analogy with a form of HfPtAl.", "No lower state came from starting with parallel or opposed spins."]}, "run_times": {"relaxation_and_ground_state": ["The learned potential PET-MAD, first guess at the structure, which DFT may not use (18 atoms): 13 s on 4 vCPUs (AMD EPYC).", "r²SCAN single point, 8 runs (18 atoms): from 23 s (5×5×5 k-mesh, light settings) to 67 s (7×7×7 k-mesh) on 4 vCPUs (Intel Xeon), summing to 5.6 min.", "r²SCAN single point, 5 runs (spin-polarised, light settings): from 9 s (18 atoms, 5×5×5 k-mesh) to 1.9 min (36 atoms, 90 k-points) on 16 vCPUs, summing to 4.1 min.", "r²SCAN relaxation (18 atoms, 162 k-points, 5 steps): 31 s on 16 vCPUs (Intel Xeon).", "r²SCAN single point with band energies (18 atoms, 6×6×6 k-mesh, bands at 84 k-points): 31 s on 16 vCPUs (Intel Xeon).", "r²SCAN single point with density of states (18 atoms, 4×4×4 k-mesh, 8×8×8 k-mesh for the density of states): 16 s on 16 vCPUs (AMD EPYC).", "r²SCAN+SOC single point with density of states (18 atoms, 4×4×4 k-mesh, 8×8×8 k-mesh for the density of states): 58 s on 16 vCPUs (Intel Xeon).", "Together these used 2.1 vCPU-hours."]}}